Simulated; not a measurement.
{"title": "Ca dissolved in Nb₂N", "series": ["Ca in conducting nitrides, on a metal's site", "Guests in Nb₂N, on the Nb site"], "method": "Plane-wave PAW DFT in our DFT code, in a neutral periodic cell of the ideal crystal, of fixed size, at 0 K, with no zero-point energy or spin–orbit coupling. The learned potential PET-OMat-S 1.0 proposed starting structures, and gives none of the values. r²SCAN relaxed them with quicker settings: a 2×2×2 k-mesh, a smearing of 0.2 eV, coarser grids, larger cores for a host's late metals, and plane waves that fade out around 390 eV. r²SCAN's energies are single points at those structures, on a 6×6×6 mesh (interpolated from a coarser one) with that cutoff at 510 eV and a search for lower electronic and magnetic states, and are extrapolated from a smearing of 0.1 eV to none. PBEsol, RPBE and optB86b-vdW gave single points on the coarse mesh, with spin only where r²SCAN has moments and with those structures stretched to each one's own lattice, and take r²SCAN's correction for the mesh.", "definitions": "A solution energy is that of putting one guest atom in the crystal, and is positive where that costs energy. The guest comes from face-centred cubic Ca. A removed host atom goes to a reservoir at either of two limits. Each is where the host meets that pure element (body-centred cubic Nb; N₂ gas) or, if that comes first, where the other element's vacancies cost nothing. Each method has its own limits, which are named as in r²SCAN. These are outer bounds, which ignore antisites, the host's other compounds and any that the guest would form. A relaxation volume is by how much the defect would swell the crystal at a fixed shape (which the bulk modulus also assumes), from the cell's pressure. The strain energy is roughly what that swelling would take off the solution energy, and hasn't been taken off. A route's highest saddle includes the making of any vacancy, and so is its activation energy in equilibrium, along its easiest direction. Routes and sites that aren't listed aren't compared, and may be lower.", "known_errors": "These solution energies haven't been checked against measurements. In compounds, activation energies were on average 51% off the measured ones, and 9 of 10 were too high. That misses our mark for the values. In tests, a final mesh 1.6 times as dense moved 9 solution energies by 0.03 eV on average (0.9% of their size, and 0.06 eV at most). Cells of twice the size moved 15 solution energies by 0.05 eV on average (1.4% of their size, and 0.19 eV at most). VASP in our DFT code's place moved 9 solution energies by 0.01 eV on average (0.3% of their size, and 0.03 eV at most).", "host": {"name": "Nb₂N", "structure": "ε-Fe₂N type, a hexagonal metal with half its octahedral holes filled", "space_group": "P-31m (162)", "r²SCAN lattice constants, Å": [5.304, 5.304, 4.977], "r²SCAN bulk modulus, GPa": 270, "supercell": "108 sites, at least 11.72 Å from their images", "formation energy, eV per atom": {"r²SCAN": -1.05, "PBEsol": -1.07, "RPBE": -0.81, "optB86b-vdW": -1.05}, "r²SCAN mean Bader charges, e": {"Nb": 0.89, "N": -1.78}, "r²SCAN chemical potentials, in eV from the pure elements'": {"Nb-rich": {"Nb": 0.0, "N": -3.15}, "N-rich": {"Nb": -1.58, "N": 0.0}}}, "sites": {"on the Nb site": {"solution energy, eV": {"against pure Nb": {"r²SCAN": 1.55, "PBEsol": 1.6, "RPBE": 1.68, "optB86b-vdW": 1.44}, "Nb-rich": {"r²SCAN": 1.55, "PBEsol": 1.6, "RPBE": 1.68, "optB86b-vdW": 1.44}, "N-rich": {"r²SCAN": -0.03, "PBEsol": -0.01, "RPBE": 0.46, "optB86b-vdW": -0.14}}, "agreement": "r²SCAN, PBEsol, RPBE and optB86b-vdW put its value against pure Nb from 1.44 to 1.68 eV, a spread of 15% of r²SCAN's value.", "in r²SCAN": {"guest's nearest atoms' distances, Å": {"N": [2.27, 2.28, 2.28]}, "guest's Bader charge, e": 1.19, "guest's Bader volume, Å³": 10.8, "guest's moment, μB": 0.0, "relaxation volume, Å³": 5.3, "those distances in the perfect crystal, Å": {"N": [2.16, 2.17, 2.17]}, "guest's distance from the site, Å": 0.02, "largest move of a host atom, Å": 0.12, "strain energy of the fixed cell, eV": 0.02, "atoms around the guest (x y z from it, Å)": "N -0.94 1.62 1.29; N -0.94 -1.60 -1.33; N 1.86 0.01 -1.33; Nb -1.78 0.02 2.46; Nb 0.87 1.55 2.46; Nb 0.89 -1.54 -2.50; Nb -0.03 -3.08 -0.03; Nb 2.68 -1.52 -0.03; Nb -2.69 1.55 0.02; Nb 0.01 3.11 0.02; Nb -2.70 -1.56 -0.07; Nb 2.70 1.56 -0.07; Nb 0.91 -1.57 2.53; Nb -1.79 -0.05 -2.57; Nb 0.93 1.52 -2.57"}}}, "compared": {"Nb-rich": {"each route's highest saddle over the guest on its lowest site, eV": {"by Nb vacancies": {"r²SCAN": 6.16, "PBEsol": 6.46, "RPBE": 5.72, "optB86b-vdW": 6.24}}}, "N-rich": {"each route's highest saddle over the guest on its lowest site, eV": {"by Nb vacancies": {"r²SCAN": 4.59, "PBEsol": 4.85, "RPBE": 4.5, "optB86b-vdW": 4.66}}}}, "run_times": ["r²SCAN relaxation of the perfect supercell, in our DFT code (108 atoms): 61 s on 16 vCPUs (AMD EPYC).", "r²SCAN single points at the full cutoff, on the fine mesh with a search for lower electronic states, and on the coarse mesh, in our DFT code (108 atoms): 679 s on 16 vCPUs (AMD EPYC).", "single points in PBEsol, RPBE, optB86b-vdW, in our DFT code (108 atoms): 146 s on 8 vCPUs (AMD EPYC).", "relaxations of a reference crystal or molecule in each functional, in our DFT code, 8 runs (1 to 9 atoms): 7 to 87 s each on 8 vCPUs (AMD EPYC).", "a search for single sites' forms with the learned potential PET-OMat-S 1.0, which only proposes structures (108 atoms): 54 s on 4 vCPUs (AMD EPYC).", "r²SCAN relaxations of one site, in our DFT code (108 atoms): 216 s on 8 vCPUs (Intel Xeon Platinum 8488C).", "r²SCAN single points at the full cutoff, on the fine mesh with a search for lower electronic states, and on the coarse mesh, in our DFT code (108 atoms): 33 s on one H100.", "single points in PBEsol, RPBE, optB86b-vdW, in our DFT code (108 atoms): 14 s on one H100."]}